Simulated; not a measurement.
{"formula": "Nb5Rh4Pd", "space_group": "P4/mmm", "property": "Bader charges", "method": {"name": "r²SCAN, with Bader's analysis of the density", "program": "our DFT code", "known_error": "In our tests on over 100 crystals, our DFT code's and VASP's mean charges of an element differed by 0.01 e in the median, and by about 0.3 e at most, in perchlorates, where our DFT code's match a calculation with all the electrons."}, "notes": ["Sites are numbered by element in the order of the structure's list, and are given only where an element's atoms differ by 0.05 e or more.", "A Bader charge is not an oxidation state: in a salt it's usually smaller, and in an alloy it also counts how the atoms share the space.", "Our own script averages the atoms' charges, and gives any maximum of the density on a bond between two like atoms of a non-metal or metalloid to those atoms.", "Electrons between the atoms, as in an electride, count as an atom's unless the density has a maximum there."], "values": {"mean_charges_e": {"Nb": 1.0, "Rh": -1.03, "Pd": -0.91}, "charges_of_unlike_sites_e": {"Nb1": 1.02, "Nb2": 1.03, "Nb3": 0.97}, "mean_basin_volumes_Å3": {"Nb": 13.8, "Rh": 17.5, "Pd": 18.2}}, "structure": {"cell": {"a": 2.836, "c": 19.549}, "sites": [["Nb", "1a", 0, 0, 0], ["Nb", "2g", 0, 0, 0.1978], ["Nb", "2g", 0, 0, 0.3949], ["Rh", "2h", 0.5, 0.5, 0.0985], ["Rh", "2h", 0.5, 0.5, 0.2972], ["Pd", "1d", 0.5, 0.5, 0.5]], "relaxed_in": "r²SCAN", "starting_structure": "a calculated one from the Alexandria database"}, "ground_state": {"method": "r²SCAN", "program": "our DFT code", "energy_above_hull_meV_per_atom": 13, "magnetic_order": "none"}, "run_times": {"this_property": ["Our DFT code, r²SCAN single point with Bader charges (10 atoms, 576 k-points): 32 s on 4 vCPUs (AMD EPYC)."]}}